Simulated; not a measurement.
{"material": "amorphous SiO₂/largely crystalline HfO₂ with an oxide layer of 75% P and 25% Zr", "family": "dipole layers between amorphous silica and largely crystalline hafnia", "design": {"dopant": "Zr", "codopant": "P", "share": 75}, "added_cations_1e14_per_cm2": {"P": 5.44, "Zr": 1.81}, "method": "Learned potentials made this structure. NEP89 quenched the two films, and PET-MAD relaxed them, and then, with every mass set to 25 u, melted the middle of the stack at 5000 K, held it at 3200 K for 4.5 ps, cooled it to 1400 K in 9 ps and then to 100 K, and relaxed it. r²SCAN at 500 eV (PAW, Γ point, dipole correction) then relaxed it for up to 12 steps, towards 0.12 eV/Å. Atoms tagged 0 stayed where the potentials put them, and those tagged 2 moved as one body. The undoped stacks' and crystalline oxides' values were calculated beforehand in the DFT code, with the same PAW files. A threshold shift is the vacuum step of a blank, which is the same stack with a layer of HfO₂, less this stack's. In trials with P alone, no chain of bonds joined the silica to the hafnia in 3 of 16 cells. The shift of such a cell is that of two separate faces with the oxide between them, and not of a bonded gate stack.", "check_against_measurements": "This method missed its check: for six elements, differences between mean shifts were 0.32 V off, where 0.25 was allowed and predicting no change gives 0.44. That supports a large change's direction, and not its size. The other quantities are unchecked. No measured shift was compared for P. No measured shift was compared for Zr.", "limits": "There is no silicon channel, gate metal or fixed charge, and the layer was put at the interface by hand. The potentials have no explicit long-range electrostatics. PET-MAD's energies favour large dipoles more than r²SCAN's do, so it probably exaggerates differences between layers. The slab's free faces can set its gap. The melt's height is fixed by an assumed volume for each oxide, which the added thickness mostly repeats.", "note": "This is one small glass. Its step scatters from glass to glass by 0.6 to 1.2 V, depending on the layer, so only the mean of many is a prediction. A state's shares are as the DFT code divides it among the atoms, and another division would give other shares.", "zero_of_the_shifts": "The blank only adds HfO₂ to HfO₂, which should shift nothing, yet its vacuum step lies 0.26 ± 0.05 V from that of the stack with no layer, for an unknown cause. So the zero of these shifts is unsure by about that much, and those from the blank were mostly more negative than the measured ones.", "threshold_shift_of_all_cells_V": {"mean": -0.471, "standard_error": 0.108, "cells": 128, "mean_from_the_stack_with_no_layer": -0.206}, "r2SCAN": {"vacuum_step_hafnia_less_silica_eV": -1.669, "slab_gap_eV": 4.011, "highest_filled_state_shares": {"O": 0.96, "Si": 0.0, "Hf": 0.04, "P": 0.0, "Zr": 0.0}, "lowest_empty_state_shares": {"O": 0.43, "Si": 0.0, "Hf": 0.57, "P": 0.0, "Zr": 0.0}, "threshold_shift_V": 0.047, "largest_force_left_eV_per_angstrom": 0.084, "dopants": {"P": {"effective_coordination_number": 3.96, "oxygen_bond_angstrom": 1.538, "share_of_its_oxygens_on_Si": 0.04, "share_of_its_oxygens_on_Hf": 0.79}, "Zr": {"effective_coordination_number": 4.47, "oxygen_bond_angstrom": 2.013, "share_of_its_oxygens_on_Si": 0.4, "share_of_its_oxygens_on_Hf": 0.2}}, "Si_O_Si_bridges": 45, "oxygens_on_one_Si": 6, "O_O_bonds": 0}, "structure_from_the_learned_potentials": {"cell_angstrom": [10.5, 10.5, 30.0], "elements": "O Si O Si O O O Si Si Si Si O O O O O O O Si O O O O O O O O Si Si O O O Si Si Si Si O O O O O Si O Si Si O O Si O O O Si Si Si O O Si O O O O O O O O O O Si Si O O Si O O O O Hf O Hf O Hf O O O O O O O Hf O O O O Hf O Hf Hf Hf Hf Hf O O O O O O O O Hf Hf O O O O O O O O Hf Hf O O Hf O Hf O O Hf O Hf O Hf O O Hf O Hf O Hf Hf O Hf O O O O O P O O P O O Zr O P O O P O Zr P O O O O O P O O O", "tags": "111000110111011110001100110111010010110011110001111000000001000001000001122112111111121221121221221122221211112111222112122222222112112122121122111111111111111111111111111", "positions_angstrom": [[0.835, 8.368, 11.992], [5.024, 4.827, 12.624], [6.887, 2.542, 10.061], [8.991, 2.382, 6.379], [5.299, 9.043, 7.278], [9.316, 6.219, 5.293], [2.383, 0.319, 13.281], [9.052, 0.622, 11.542], [4.609, 7.704, 7.861], [0.797, 5.404, 10.157], [7.338, 2.926, 11.584], [1.987, 9.516, 9.822], [9.418, 9.768, 7.641], [1.471, 2.709, 12.987], [7.416, 5.646, 10.244], [1.419, 6.881, 9.819], [4.068, 5.372, 9.674], [3.86, 3.095, 8.166], [1.38, 1.75, 6.738], [6.755, 5.609, 5.286], [4.977, 5.297, 14.16], [4.88, 7.756, 9.451], [10.026, 8.776, 5.292], [5.055, 3.831, 6.027], [8.591, 3.984, 11.655], [8.782, 0.82, 9.937], [8.08, 2.36, 7.733], [4.395, 6.697, 10.576], [9.779, 8.396, 11.519], [3.258, 7.564, 11.364], [10.437, 7.407, 7.491], [7.954, 1.582, 12.28], [5.292, 5.45, 5.959], [2.692, 6.386, 6.31], [2.475, 0.542, 9.406], [8.342, 5.941, 8.919], [3.501, 4.418, 12.33], [9.813, 5.423, 9.498], [0.071, 2.704, 6.651], [8.96, 0.892, 5.675], [1.772, 4.233, 9.58], [1.628, 1.305, 12.225], [0.727, 5.224, 11.772], [1.877, 8.163, 10.731], [9.948, 10.167, 6.142], [8.339, 5.241, 7.478], [8.464, 3.611, 5.46], [7.603, 1.488, 9.03], [8.831, 9.584, 12.061], [0.102, 0.898, 11.832], [6.063, 3.605, 12.334], [4.161, 2.634, 6.644], [5.199, 0.071, 7.793], [8.218, 5.172, 5.859], [0.951, 0.298, 6.14], [2.693, 2.35, 5.973], [10.4, 7.28, 5.86], [2.547, 5.174, 7.403], [3.906, 0.121, 8.771], [10.039, 8.768, 9.958], [8.208, 7.57, 8.76], [5.4, 6.366, 7.326], [3.919, 6.022, 5.276], [6.625, 0.3, 8.501], [1.715, 1.569, 8.301], [2.468, 1.354, 10.813], [4.995, 1.237, 6.667], [9.597, 8.398, 8.49], [3.162, 4.442, 8.731], [3.12, 7.67, 7.204], [1.366, 6.71, 5.458], [8.258, 5.578, 11.698], [9.257, 6.142, 19.345], [1.785, 9.762, 24.72], [1.786, 6.264, 24.724], [9.153, 3.815, 14.708], [4.029, 1.235, 20.589], [1.783, 2.762, 24.72], [6.333, 9.287, 19.561], [3.862, 2.508, 18.291], [5.297, 6.038, 15.864], [1.291, 6.728, 16.808], [1.332, 2.232, 17.799], [6.157, 5.034, 18.984], [1.625, 3.861, 15.691], [4.19, 4.514, 22.711], [0.616, 6.005, 21.058], [9.44, 4.52, 22.709], [2.936, 8.013, 24.296], [1.659, 4.522, 19.2], [10.338, 9.792, 21.059], [9.443, 8.012, 22.711], [1.926, 6.336, 14.404], [2.932, 1.012, 24.293], [6.711, 1.015, 22.907], [2.547, 3.997, 17.44], [0.35, 9.762, 23.191], [5.601, 6.264, 23.195], [2.574, 4.735, 21.019], [10.15, 4.401, 19.729], [9.436, 1.019, 22.708], [1.465, 4.514, 22.906], [9.476, 9.766, 24.659], [9.474, 2.766, 24.66], [3.0, 2.886, 21.032], [9.478, 6.264, 24.666], [0.681, 1.218, 15.302], [6.919, 9.431, 17.503], [9.657, 7.912, 20.435], [6.657, 3.12, 19.145], [6.715, 4.515, 22.905], [2.268, 0.675, 19.697], [0.148, 2.735, 21.01], [3.921, 5.714, 19.915], [4.186, 1.014, 22.71], [7.037, 6.264, 24.723], [4.227, 9.765, 24.668], [4.217, 4.843, 16.971], [10.31, 2.832, 16.093], [8.182, 1.014, 24.292], [8.521, 3.046, 19.708], [4.227, 6.261, 24.664], [8.186, 8.013, 24.295], [1.47, 8.013, 22.904], [2.932, 4.512, 24.294], [7.034, 2.766, 24.721], [6.717, 8.012, 22.906], [5.597, 2.765, 23.194], [7.036, 9.762, 24.721], [9.455, 1.112, 20.638], [6.004, 6.262, 21.133], [5.598, 9.763, 23.195], [5.685, 2.48, 20.703], [5.279, 10.031, 21.039], [0.347, 2.764, 23.191], [4.086, 0.973, 16.252], [8.184, 4.514, 24.294], [1.461, 1.013, 22.904], [9.774, 6.575, 17.366], [0.349, 6.265, 23.195], [8.986, 1.551, 16.863], [8.916, 10.302, 17.663], [4.192, 8.019, 22.713], [4.224, 2.763, 24.663], [3.633, 7.291, 15.965], [7.849, 5.611, 13.363], [7.909, 0.359, 19.426], [4.72, 1.427, 17.553], [6.282, 7.924, 15.517], [7.751, 7.074, 17.299], [2.144, 7.251, 15.604], [1.803, 10.299, 17.399], [1.702, 8.678, 15.243], [1.812, 4.593, 13.288], [9.892, 8.46, 18.433], [7.379, 8.31, 16.472], [6.123, 2.08, 17.452], [7.142, 5.005, 15.679], [5.396, 6.151, 19.779], [9.339, 6.186, 15.353], [2.231, 0.126, 15.255], [1.436, 0.814, 18.437], [10.451, 0.617, 18.886], [8.658, 9.012, 15.974], [10.05, 4.453, 17.617], [4.848, 0.342, 18.673], [5.441, 7.479, 19.004], [8.362, 5.149, 14.776], [9.078, 6.967, 11.724], [7.807, 8.368, 20.402], [5.387, 6.158, 11.742]]}, "structure_after_r2SCAN": {"cell_angstrom": [10.5, 10.5, 30.0], "elements": "O Si O Si O O O Si Si Si Si O O O O O O O Si O O O O O O O O Si Si O O O Si Si Si Si O O O O O Si O Si Si O O Si O O O Si Si Si O O Si O O O O O O O O O O Si Si O O Si O O O O Hf O Hf O Hf O O O O O O O Hf O O O O Hf O Hf Hf Hf Hf Hf O O O O O O O O Hf Hf O O O O O O O O Hf Hf O O Hf O Hf O O Hf O Hf O Hf O O Hf O Hf O Hf Hf O Hf O O O O O P O O P O O Zr O P O O P O Zr P O O O O O P O O O", "tags": "111000110111011110001100110111010010110011110001111000000001000001000001122112111111121221121221221122221211112111222112122222222112112122121122111111111111111111111111111", "positions_angstrom": [[0.818, 8.353, 11.986], [4.985, 4.8, 12.575], [6.88, 2.549, 10.053], [8.991, 2.382, 6.379], [5.299, 9.043, 7.278], [9.316, 6.219, 5.293], [2.304, 0.282, 13.182], [9.03, 0.614, 11.509], [4.609, 7.704, 7.861], [0.788, 5.405, 10.136], [7.331, 2.934, 11.574], [1.977, 9.523, 9.827], [9.418, 9.768, 7.641], [1.429, 2.704, 12.908], [7.369, 5.658, 10.202], [1.41, 6.882, 9.801], [4.07, 5.381, 9.656], [3.86, 3.095, 8.166], [1.38, 1.75, 6.738], [6.755, 5.609, 5.286], [4.856, 5.294, 14.105], [4.873, 7.765, 9.451], [10.026, 8.776, 5.292], [5.055, 3.831, 6.027], [8.556, 4.022, 11.638], [8.757, 0.805, 9.913], [8.08, 2.36, 7.733], [4.376, 6.703, 10.563], [9.764, 8.395, 11.514], [3.239, 7.564, 11.354], [10.437, 7.407, 7.491], [7.961, 1.594, 12.262], [5.292, 5.45, 5.959], [2.692, 6.386, 6.31], [2.475, 0.539, 9.389], [8.342, 5.941, 8.919], [3.49, 4.356, 12.223], [9.798, 5.42, 9.496], [0.071, 2.704, 6.651], [8.96, 0.892, 5.675], [1.766, 4.234, 9.568], [1.595, 1.313, 12.14], [0.69, 5.233, 11.744], [1.857, 8.161, 10.722], [9.948, 10.167, 6.142], [8.339, 5.241, 7.478], [8.464, 3.611, 5.46], [7.59, 1.495, 9.02], [8.815, 9.585, 12.057], [0.085, 0.891, 11.739], [6.048, 3.588, 12.334], [4.161, 2.634, 6.644], [5.199, 0.071, 7.793], [8.218, 5.172, 5.859], [0.951, 0.298, 6.14], [2.693, 2.35, 5.973], [10.4, 7.28, 5.86], [2.547, 5.174, 7.403], [3.906, 0.121, 8.771], [10.039, 8.769, 9.957], [8.208, 7.57, 8.76], [5.4, 6.366, 7.326], [3.919, 6.022, 5.276], [6.625, 0.3, 8.501], [1.715, 1.569, 8.301], [2.485, 1.378, 10.774], [4.995, 1.237, 6.667], [9.597, 8.398, 8.49], [3.162, 4.442, 8.731], [3.12, 7.67, 7.204], [1.366, 6.71, 5.458], [8.189, 5.61, 11.645], [9.036, 6.33, 18.989], [1.572, 10.003, 24.39], [1.573, 6.505, 24.395], [8.981, 3.916, 14.518], [3.865, 1.437, 20.257], [1.571, 3.002, 24.391], [6.156, 9.481, 19.22], [3.601, 2.727, 17.951], [5.193, 6.185, 15.733], [1.337, 6.574, 16.647], [1.101, 2.447, 17.546], [5.982, 5.254, 18.631], [1.451, 3.965, 15.372], [3.977, 4.755, 22.381], [0.305, 6.334, 20.752], [9.227, 4.761, 22.38], [2.723, 8.254, 23.966], [1.426, 4.706, 19.01], [10.119, 10.008, 20.741], [9.231, 8.253, 22.381], [1.916, 6.434, 14.206], [2.72, 1.253, 23.963], [6.498, 1.256, 22.578], [2.221, 4.351, 17.159], [0.137, 10.003, 22.861], [5.388, 6.505, 22.865], [2.427, 4.919, 20.734], [9.921, 4.602, 19.45], [9.224, 1.26, 22.378], [1.252, 4.755, 22.576], [9.264, 10.007, 24.329], [9.262, 3.008, 24.331], [2.862, 3.102, 20.746], [9.265, 6.505, 24.337], [0.502, 1.215, 15.151], [6.736, 9.618, 17.158], [9.5, 8.099, 20.126], [6.465, 3.323, 18.767], [6.502, 4.756, 22.575], [2.029, 0.955, 19.504], [-0.066, 2.939, 20.699], [3.735, 5.892, 19.568], [3.974, 1.254, 22.381], [6.824, 6.504, 24.394], [4.014, 10.006, 24.339], [3.95, 5.093, 16.757], [10.167, 2.894, 15.834], [7.969, 1.255, 23.963], [8.314, 3.232, 19.372], [4.014, 6.502, 24.334], [7.974, 8.254, 23.965], [1.257, 8.254, 22.575], [2.72, 4.752, 23.965], [6.821, 3.007, 24.392], [6.504, 8.253, 22.577], [5.384, 3.006, 22.865], [6.823, 10.004, 24.391], [9.238, 1.322, 20.313], [5.79, 6.493, 20.792], [5.385, 10.004, 22.866], [5.504, 2.706, 20.329], [5.11, 10.241, 20.708], [0.134, 3.005, 22.862], [3.865, 1.135, 15.946], [7.972, 4.755, 23.964], [1.248, 1.254, 22.574], [9.642, 6.759, 17.093], [0.136, 6.506, 22.865], [8.745, 1.741, 16.596], [8.743, 10.476, 17.336], [3.979, 8.26, 22.384], [4.011, 3.004, 24.333], [3.561, 7.526, 15.734], [7.634, 5.687, 13.245], [7.713, 0.542, 19.088], [4.471, 1.658, 17.232], [6.152, 8.066, 15.182], [7.614, 7.289, 16.997], [2.077, 7.301, 15.438], [1.722, 10.493, 17.255], [1.403, 8.67, 15.251], [1.812, 4.586, 13.217], [9.802, 8.62, 18.1], [7.225, 8.498, 16.138], [5.874, 2.306, 17.094], [7.036, 5.117, 15.592], [5.199, 6.356, 19.431], [9.213, 6.307, 15.114], [2.072, 0.114, 15.127], [1.253, 1.046, 18.208], [10.257, 0.794, 18.578], [8.496, 9.213, 15.642], [9.955, 4.607, 17.336], [4.639, 0.572, 18.356], [5.238, 7.67, 18.633], [8.212, 5.244, 14.63], [9.058, 6.966, 11.703], [7.626, 8.54, 20.021], [5.363, 6.146, 11.72]]}, "run_times": ["melt and quench of 2 cells with the learned potential PET-MAD, 64 runs (171 atoms): 2,041 to 5,690 s each on 4 vCPUs (AMD EPYC, Intel Xeon).", "r²SCAN relaxation, 128 runs (171 atoms): 149 to 889 s each on 16 vCPUs (AMD EPYC, Intel Xeon).", "HSE06 single point, 4 runs (171 atoms): 454 to 640 s each on 16 vCPUs (AMD EPYC, Intel Xeon)."]}